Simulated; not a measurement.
{"formula": "CdGa2Se4", "space_group": "I-4", "property": "piezoelectric response", "method": {"name": "r²SCAN+rVV10, from the Berry phases and stresses of strained cells, the Born charges and the vibrations at Γ, at 0 K, with the response to a field in r²SCAN", "program": "dft", "known_error": "In our tests of r²SCAN on three crystals like wurtzite, d₃₃ was 2 to 20% from the measured one, and a soft crystal's coefficients, or those whose electrons' and atoms' parts largely cancel, can be much further off."}, "notes": ["The coefficients are the independent ones of one domain, in Voigt's notation, with x along a and y in the plane of a and b. e is for a held strain, and d for a free crystal. Both change sign in the inverted crystal.", "The remaining notes are on the crystal's structure and ground state.", "The gap in r²SCAN+rVV10 is typically 20 to 30% too narrow, by our tests."], "caution": "Some of these results are doubtful; see the notes after them.", "structure": {"cell": {"a": 5.764, "c": 10.745}, "sites": [["Cd", "2a", 0, 0, 0], ["Ga", "2b", 0, 0, 0.5], ["Ga", "2c", 0, 0.5, 0.25], ["Se", "8g", 0.2399, 0.2251, 0.3611]], "relaxed_in": "r²SCAN+rVV10", "starting_structure": "a measured one from the Crystallography Open Database"}, "values": {"largest_longitudinal_e_C_per_m2": 0.21, "largest_longitudinal_d_pC_per_N": 3.5, "largest_shear_d_pC_per_N": 7.3, "size_of_hydrostatic_d_pC_per_N": 0.0, "largest_longitudinal_g_mV_m_per_N": 39.3, "largest_thickness_coupling_k2_percent": 0.6, "largest_shear_thickness_coupling_k2_percent": 1.3, "largest_clamped_film_e31f_C_per_m2": 0.19, "largest_harvesting_figure_GPa": 0.43, "e_C_per_m2": {"e14": -0.17, "e15": -0.03, "e31": -0.01, "e36": -0.19}, "d_pC_per_N": {"d14": -5.2, "d15": -1.1, "d31": -0.6, "d36": -7.2}, "elastic_constants_GPa": {"C11": 59.2, "C12": 26.7, "C13": 35.5, "C33": 57.7, "C44": 32.5, "C66": 27.0, "C16": -1.2}}, "ground_state": {"method": "r²SCAN+rVV10", "program": "dft", "energy_above_hull_meV_per_atom": 0, "magnetic_order": "none"}, "notes_on_the_results": {"notes": ["The longitudinal e is largest in size along (x, y, z) = (0.62, 0.53, 0.58), at −0.21 C/m². Of that, +0.63 comes from the electrons with the atoms held, and −0.84 from the atoms' shifts.", "A plate's most nearly longitudinal thickness vibration has a coupling k² of up to 0.6%, with the plate's normal along (x, y, z) = (0.64, 0.53, 0.55). Along it, the static permittivity with the cell held is 9.8, and the stiffness against stretching is 81 GPa. A shear thickness vibration's k² is up to 1.3%, with the normal along (x, y, z) = (0.06, 0.72, 0.69). Its motion is along (x, y, z) = (1.00, −0.05, −0.06), with an e of 0.18 C/m² in size and a stiffness at zero field of 29.3 GPa. The static permittivity along that normal is 9.8.", "In a film that its substrate holds in the plane, the transverse coefficient e₃₁,f, which is the charge on its faces for a stretch in the plane, is up to 0.19 C/m² in size, with the film's normal along c. With that normal, e₃₁,f is −0.19 C/m² for a stretch along (x, y, z) = (0.73, 0.69, 0.00), against +0.19 for one across that. Of the −0.19, +0.58 comes from the electrons with the atoms held, and −0.77 from the atoms' shifts. The harvesting figure e₃₁,f²/ε is up to 0.43 GPa, with the normal along c, where the film's relative permittivity is 9.9.", "In size, the largest longitudinal d is 3.5 pC/N, along (x, y, z) = (0.63, 0.52, 0.58). The largest voltage coefficient g of a plate with electrodes on its faces, which is d over the free crystal's permittivity, both along its normal, is 39.3 mV m/N, along (x, y, z) = (0.63, 0.52, 0.57). The largest shear coefficient of any cut is 7.3 pC/N in size, with the field along c, and the shear in the plane normal to the field. The crystal isn't polar, so an equal pressure on all sides gives no polarisation.", "The electrons' and the atoms' parts largely cancel, so e and the figures that follow from it are rough.", "The remaining notes are on the crystal's structure and ground state.", "Only estimates put some other structures of this formula higher, so one may still be lower. They rest partly on a stored DFT result in the DFT code's r²SCAN+D4, shifted by a fit to the scale of the DFT code's r²SCAN+rVV10, and partly on a structure that a learned potential relaxed, and DFT didn't."]}, "run_times": {"this_property": ["r²SCAN+rVV10 finite-difference Γ-point phonons with their ground state (7 atoms, 5×5×5 k-mesh): 34 s on 16 vCPUs (AMD EPYC).", "r²SCAN DFPT permittivity and Born charges with their ground state (7 atoms, 5×5×5 k-mesh, further k-points of its own for the field's response): 23 s on 16 vCPUs (AMD EPYC).", "r²SCAN+rVV10 single point with Berry-phase polarisation, 3 runs (7 atoms, 6×6×6 k-mesh): 10 to 16 s each on 4 vCPUs (AMD EPYC), summing to 41 s.", "r²SCAN+rVV10 single point with Berry-phase polarisation, 2 runs (7 atoms, 6×6×6 k-mesh): 9 s each on 16 vCPUs (AMD EPYC).", "Together these used 23 vCPU-minutes."]}}